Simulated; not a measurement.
{"material": "amorphous SiO₂/largely crystalline HfO₂ with an oxide layer of 50% Dy and 50% Gd", "family": "dipole layers between amorphous silica and largely crystalline hafnia", "design": {"dopant": "Dy", "codopant": "Gd", "share": 50}, "added_cations_1e14_per_cm2": {"Dy": 3.63, "Gd": 3.63}, "method": "Learned potentials made this structure. NEP89 quenched the two films, and PET-MAD relaxed them, and then, with every mass set to 25 u, melted the middle of the stack at 5000 K, held it at 3200 K for 4.5 ps, cooled it to 1400 K in 9 ps and then to 100 K, and relaxed it. r²SCAN in VASP at 420 eV (PAW, Γ point, dipole correction) then relaxed it for up to 12 steps, towards 0.12 eV/Å. Atoms tagged 0 stayed where the potentials put them, and those tagged 2 moved as one body. A threshold shift is the vacuum step of a blank, which is the same stack with a layer of HfO₂, less this stack's. The learned potential is poor for open 4f shells, so it melted Y in place of Dy, and only the DFT relaxation tells the two apart. There Dy is trivalent, with its 4f electrons held in the core, so their levels are left out of the gap. The learned potential is poor for open 4f shells, so it melted Y in place of Gd, and only the DFT relaxation tells the two apart. There Gd is trivalent, with its 4f electrons held in the core, so their levels are left out of the gap. Our DFT code has no PAW file of Eu, Gd or Yb with 4f in the core, so VASP calculated these cells. The undoped ones are our DFT code's.", "check_against_measurements": "This method missed its check: for six elements, differences between mean shifts were 0.32 V off, where 0.25 was allowed and predicting no change gives 0.44. That supports a large change's direction, and not its size. The other quantities are unchecked. Measured with Dy alone, in other stacks: about −0.25 V from a 1 nm cap, of which an unknown share reached the interface (Van Elshocht et al., Journal of Vacuum Science and Technology B 27, 209, 2009). Measured with Gd alone, in other stacks: about −0.35 V from a cap of unknown dose, though +0.11 V without the gate's silicon overlayer (Caraveo-Frescas et al., Applied Physics Letters, 2012).", "limits": "There is no silicon channel, gate metal or fixed charge, and the layer was put at the interface by hand. The potentials have no explicit long-range electrostatics. PET-MAD's energies favour large dipoles more than r²SCAN's do, so it probably exaggerates differences between layers. The slab's free faces can set its gap. The melt's height is fixed by an assumed volume for each oxide, which the added thickness mostly repeats.", "note": "This is one small glass. Its step scatters from glass to glass by 0.6 to 1.2 V, depending on the layer, so only the mean of many is a prediction. A state's shares are of its weight inside VASP's PAW spheres, and another division would give other shares.", "caution": "Some of these results are doubtful; see the notes after them.", "zero_of_the_shifts": "The blank only adds HfO₂ to HfO₂, which should shift nothing, yet its vacuum step lies 0.26 ± 0.05 V from that of the stack with no layer, for an unknown cause. So the zero of these shifts is unsure by about that much, and those from the blank were mostly more negative than the measured ones.", "threshold_shift_of_all_cells_V": {"mean": -0.397, "standard_error": 0.07, "cells": 128, "mean_from_the_stack_with_no_layer": -0.133}, "r2SCAN": {"vacuum_step_hafnia_less_silica_eV": -1.36, "slab_gap_eV": 3.881, "highest_filled_state_shares": {"O": 0.94, "Si": 0.0, "Hf": 0.06, "Dy": 0.0, "Gd": 0.0}, "lowest_empty_state_shares": {"O": 0.19, "Si": 0.01, "Hf": 0.42, "Dy": 0.31, "Gd": 0.06}, "threshold_shift_V": -0.28, "largest_force_left_eV_per_angstrom": 0.146, "dopants": {"Dy": {"effective_coordination_number": 5.09, "oxygen_bond_angstrom": 2.249, "share_of_its_oxygens_on_Si": 0.53, "share_of_its_oxygens_on_Hf": 0.41}, "Gd": {"effective_coordination_number": 4.79, "oxygen_bond_angstrom": 2.261, "share_of_its_oxygens_on_Si": 0.64, "share_of_its_oxygens_on_Hf": 0.21}}, "Si_O_Si_bridges": 39, "oxygens_on_one_Si": 18, "O_O_bonds": 0}, "HSE06_on_that_structure": {"slab_gap_eV": 4.855}, "structure_from_the_learned_potentials": {"cell_angstrom": [10.5, 10.5, 29.0], "elements": "O O Si O Si O Si O O O O Si O Si O O Si O O O O O O Si O O O O Si O O O Si Si Si O O Si O O Si O Si O O Si Si O O Si O Si Si O Si Si O O O O O O O O O O O Si O O Si Si O O Hf Hf O O O Hf Hf O O O O Hf Hf O Hf O Hf Hf O O O O O O O Hf Hf O O O O O O O O O Hf Hf O O O Hf Hf O O Hf O Hf O O O O Hf O Hf Hf O Hf Hf O O O O O Hf O Hf O O O Dy O Gd O Gd Gd O O Dy O O O O O O Dy Dy Gd O O", "tags": "00001100111011010101000000110000100001011011001110101111010001100100101011122122111212212221211121221111211112211212122221222111222112221212122111111111111111111111", "positions_angstrom": [[2.664, 7.051, 7.371], [5.564, 3.476, 7.843], [6.219, 0.589, 6.873], [2.446, 10.055, 8.783], [1.832, 4.174, 13.922], [7.166, 2.38, 10.26], [6.163, 3.412, 6.342], [1.375, 8.033, 5.338], [7.085, 10.486, 13.663], [3.401, 8.979, 11.678], [9.622, 6.66, 9.472], [8.824, 4.387, 7.16], [6.933, 4.251, 11.976], [6.028, 3.035, 11.201], [7.292, 1.156, 7.985], [9.107, 8.212, 11.628], [5.41, 6.345, 5.849], [3.968, 7.177, 9.71], [6.736, 7.254, 5.539], [0.08, 10.012, 10.127], [0.376, 8.959, 7.59], [8.032, 5.595, 7.84], [9.531, 3.603, 8.4], [0.558, 3.048, 8.422], [3.46, 4.846, 8.421], [6.916, 9.828, 6.138], [4.762, 3.52, 10.286], [8.092, 10.396, 10.359], [0.179, 8.973, 5.992], [4.008, 6.889, 5.155], [3.392, 2.081, 8.443], [5.607, 4.732, 5.525], [0.588, 2.827, 11.564], [7.649, 8.38, 6.33], [3.836, 6.4, 8.298], [9.908, 4.815, 6.02], [5.872, 1.86, 5.876], [1.185, 5.038, 16.522], [5.21, 6.528, 7.447], [1.486, 7.981, 9.872], [8.471, 3.99, 12.631], [7.77, 8.082, 7.94], [2.87, 7.775, 10.736], [7.024, 6.761, 10.071], [9.162, 8.438, 5.692], [3.307, 0.58, 7.82], [8.123, 6.804, 8.89], [5.573, 2.059, 12.41], [9.47, 3.068, 11.724], [0.934, 4.253, 5.914], [1.137, 4.15, 12.447], [4.21, 3.451, 8.706], [7.027, 0.894, 9.609], [9.22, 0.966, 15.041], [1.03, 9.304, 9.016], [8.679, 10.313, 13.982], [0.987, 2.714, 5.292], [9.007, 5.54, 12.618], [1.383, 4.032, 7.443], [1.86, 5.415, 5.281], [4.829, 0.07, 7.569], [0.996, 3.062, 9.989], [6.919, 7.39, 16.632], [2.594, 0.757, 6.365], [7.766, 3.491, 6.361], [5.622, 0.286, 10.094], [0.278, 0.039, 5.485], [2.464, 6.873, 5.751], [2.288, 6.684, 11.781], [0.528, 1.597, 7.674], [9.336, 9.765, 11.154], [1.073, 1.298, 6.144], [2.57, 6.294, 18.792], [1.67, 1.178, 16.229], [0.794, 5.144, 19.575], [2.512, 8.762, 23.425], [1.041, 8.765, 22.031], [2.535, 4.223, 16.894], [9.012, 8.773, 21.824], [2.514, 1.76, 23.424], [5.871, 10.451, 18.454], [7.134, 1.791, 18.928], [0.111, 4.792, 17.7], [1.366, 0.013, 23.845], [7.732, 3.323, 16.773], [2.513, 5.258, 23.422], [10.43, 3.511, 22.309], [1.962, 0.877, 19.231], [7.766, 5.263, 23.409], [3.811, 7.01, 23.795], [5.176, 7.012, 22.319], [3.469, 1.938, 19.859], [3.81, 0.011, 23.8], [9.864, 1.801, 17.727], [1.496, 8.894, 14.232], [5.663, 8.028, 13.145], [9.013, 1.762, 21.827], [0.535, 4.192, 15.185], [1.044, 5.26, 22.026], [5.174, 0.012, 22.322], [4.074, 5.255, 19.731], [4.837, 0.371, 20.109], [7.263, 9.198, 19.084], [4.796, 8.693, 18.094], [3.758, 8.766, 21.839], [1.87, 9.186, 17.151], [0.109, 6.99, 20.154], [5.511, 5.202, 18.169], [4.235, 0.327, 14.066], [6.288, 8.763, 22.025], [5.177, 3.511, 22.318], [3.139, 7.766, 17.378], [10.146, 3.507, 20.138], [6.29, 1.76, 22.032], [8.195, 6.805, 19.204], [10.431, 7.012, 22.307], [6.442, 7.194, 18.496], [9.063, 7.015, 23.777], [6.62, 0.01, 23.843], [7.765, 8.763, 23.41], [9.016, 5.264, 21.824], [6.031, 3.278, 17.835], [1.366, 3.512, 23.845], [9.061, 0.015, 23.787], [3.762, 1.759, 21.838], [4.35, 1.924, 17.985], [0.747, 0.24, 17.911], [9.937, 9.086, 17.81], [7.768, 1.761, 23.415], [10.428, 0.015, 22.312], [3.81, 3.508, 23.794], [9.168, 8.46, 19.582], [9.028, 1.876, 19.645], [6.29, 5.263, 22.024], [6.621, 3.516, 23.84], [1.368, 7.009, 23.84], [5.148, 6.861, 20.181], [9.061, 3.514, 23.78], [3.204, 2.517, 16.314], [3.762, 5.258, 21.838], [9.335, 2.764, 15.889], [1.044, 1.763, 22.03], [6.622, 7.014, 23.838], [9.927, 0.109, 19.95], [6.038, 1.726, 14.569], [8.307, 3.33, 14.111], [6.105, 8.783, 15.324], [4.087, 7.734, 15.666], [7.251, 6.875, 12.083], [3.21, 7.53, 13.687], [8.78, 8.864, 14.693], [9.532, 0.014, 12.606], [5.243, 10.179, 12.098], [2.624, 5.493, 14.206], [5.12, 3.121, 15.966], [2.631, 2.82, 14.332], [2.414, 3.866, 19.824], [6.112, 0.265, 16.445], [5.033, 3.442, 20.069], [0.101, 8.304, 15.799], [2.059, 0.504, 13.891], [0.09, 6.509, 11.275], [1.386, 6.618, 16.317], [1.25, 1.543, 12.2]]}, "structure_after_r2SCAN": {"cell_angstrom": [10.5, 10.5, 29.0], "elements": "O O Si O Si O Si O O O O Si O Si O O Si O O O O O O Si O O O O Si O O O Si Si Si O O Si O O Si O Si O O Si Si O O Si O Si Si O Si Si O O O O O O O O O O O Si O O Si Si O O Hf Hf O O O Hf Hf O O O O Hf Hf O Hf O Hf Hf O O O O O O O Hf Hf O O O O O O O O O Hf Hf O O O Hf Hf O O Hf O Hf O O O O Hf O Hf Hf O Hf Hf O O O O O Hf O Hf O O O Dy O Gd O Gd Gd O O Dy O O O O O O Dy Dy Gd O O", "tags": "00001100111011010101000000110000100001011011001110101111010001100100101011122122111212212221211121221111211112211212122221222111222112221212122111111111111111111111", "positions_angstrom": [[2.664, 7.051, 7.371], [5.564, 3.476, 7.843], [6.219, 0.589, 6.873], [2.446, 10.055, 8.783], [1.93, 4.256, 13.767], [7.203, 2.422, 10.232], [6.163, 3.412, 6.342], [1.375, 8.033, 5.338], [7.162, 10.601, 13.593], [3.417, 9.096, 11.623], [9.675, 6.683, 9.391], [8.824, 4.387, 7.16], [6.966, 4.33, 11.894], [6.062, 3.1, 11.159], [7.292, 1.156, 7.985], [9.181, 8.27, 11.56], [5.41, 6.345, 5.849], [3.964, 7.238, 9.671], [6.736, 7.254, 5.539], [0.047, 10.116, 10.031], [0.376, 8.959, 7.59], [8.032, 5.595, 7.84], [9.531, 3.603, 8.4], [0.558, 3.048, 8.422], [3.46, 4.846, 8.421], [6.916, 9.828, 6.138], [4.765, 3.54, 10.275], [8.03, 10.383, 10.338], [0.179, 8.973, 5.992], [4.008, 6.889, 5.155], [3.392, 2.081, 8.443], [5.607, 4.732, 5.525], [0.614, 2.893, 11.507], [7.649, 8.38, 6.33], [3.836, 6.4, 8.298], [9.908, 4.815, 6.02], [5.872, 1.86, 5.876], [1.381, 5.164, 16.322], [5.21, 6.528, 7.447], [1.47, 8.054, 9.887], [8.496, 4.088, 12.531], [7.77, 8.082, 7.94], [2.892, 7.875, 10.7], [7.088, 6.775, 10.088], [9.162, 8.438, 5.692], [3.307, 0.58, 7.82], [8.15, 6.81, 8.878], [5.641, 2.157, 12.404], [9.506, 3.194, 11.617], [0.934, 4.253, 5.914], [1.19, 4.246, 12.318], [4.21, 3.451, 8.706], [7.009, 0.931, 9.6], [9.327, 1.1, 14.914], [1.017, 9.345, 8.996], [8.764, 10.42, 13.884], [0.987, 2.714, 5.292], [9.034, 5.622, 12.617], [1.383, 4.032, 7.443], [1.86, 5.415, 5.281], [4.829, 0.07, 7.569], [1.057, 3.07, 9.951], [7.048, 7.573, 16.436], [2.594, 0.757, 6.365], [7.766, 3.491, 6.361], [5.579, 0.41, 10.101], [0.278, 0.039, 5.485], [2.464, 6.873, 5.751], [2.347, 6.754, 11.731], [0.528, 1.597, 7.674], [9.341, 9.823, 11.079], [1.073, 1.298, 6.144], [2.698, 6.491, 18.591], [1.788, 1.325, 16.049], [0.948, 5.388, 19.37], [2.637, 9.029, 23.164], [1.167, 9.032, 21.77], [2.684, 4.264, 16.679], [9.138, 9.04, 21.563], [2.639, 2.027, 23.163], [6.05, 10.742, 18.28], [7.296, 2.046, 18.756], [0.3, 4.985, 17.515], [1.492, 0.28, 23.584], [7.885, 3.484, 16.578], [2.638, 5.525, 23.161], [10.555, 3.778, 22.048], [2.141, 1.075, 18.996], [7.892, 5.53, 23.148], [3.936, 7.278, 23.534], [5.301, 7.279, 22.058], [3.602, 2.185, 19.614], [3.935, 0.278, 23.539], [10.022, 2.012, 17.532], [1.55, 9.003, 14.159], [5.659, 8.225, 13.103], [9.138, 2.029, 21.566], [0.647, 4.293, 15.023], [1.17, 5.528, 21.765], [5.299, 0.279, 22.06], [4.223, 5.473, 19.495], [4.978, 0.618, 19.904], [7.411, 9.451, 18.882], [4.984, 9.003, 17.802], [3.884, 9.033, 21.578], [1.968, 9.351, 17.004], [0.245, 7.246, 19.91], [5.669, 5.431, 17.964], [4.287, 0.477, 14.123], [6.414, 9.03, 21.764], [5.302, 3.778, 22.058], [3.28, 8.0, 17.282], [10.29, 3.758, 19.905], [6.416, 2.027, 21.771], [8.321, 7.056, 19.003], [10.557, 7.279, 22.046], [6.584, 7.446, 18.29], [9.189, 7.282, 23.516], [6.745, 0.277, 23.582], [7.891, 9.03, 23.15], [9.142, 5.531, 21.563], [6.173, 3.508, 17.62], [1.491, 3.779, 23.584], [9.187, 0.282, 23.526], [3.888, 2.026, 21.577], [4.534, 2.117, 17.779], [0.885, 0.432, 17.72], [10.039, 9.328, 17.623], [7.893, 2.028, 23.154], [10.553, 0.282, 22.051], [3.936, 3.775, 23.534], [9.281, 8.711, 19.38], [9.185, 2.127, 19.433], [6.416, 5.53, 21.764], [6.746, 3.783, 23.579], [1.494, 7.276, 23.579], [5.235, 7.127, 19.915], [9.186, 3.781, 23.519], [3.414, 2.597, 16.048], [3.888, 5.525, 21.577], [9.506, 2.9, 15.746], [1.17, 2.03, 21.769], [6.747, 7.281, 23.577], [10.091, 0.365, 19.741], [6.402, 2.014, 14.477], [8.33, 3.368, 13.982], [6.093, 9.048, 15.268], [4.181, 7.821, 15.603], [7.297, 7.044, 12.114], [3.274, 7.629, 13.633], [8.906, 8.973, 14.564], [9.559, 0.124, 12.483], [5.248, 10.334, 12.13], [2.743, 5.548, 14.086], [5.277, 3.349, 15.774], [2.74, 2.91, 14.138], [2.567, 4.091, 19.611], [6.346, 0.606, 16.311], [5.173, 3.68, 19.838], [0.177, 8.391, 15.707], [2.122, 0.581, 13.837], [0.148, 6.506, 11.217], [1.568, 6.749, 16.109], [1.233, 1.623, 12.192]]}, "notes_on_the_results": {"known_limit": "Where our DFT code holds a lanthanide's 4f shell in the core, it uses pslibrary's PAW files with an added f projector. That projector was set by agreement with VASP, so a repeat in VASP isn't wholly independent. "}, "run_times": ["melt and quench of 2 cells with the learned potential PET-MAD, 64 runs (164 atoms): 2,118 to 5,476 s each on 4 vCPUs (AMD EPYC, Intel Xeon).", "r²SCAN relaxation in VASP, 128 runs (164 atoms): 1,031 to 5,583 s each on 16 vCPUs (AMD EPYC, Intel Xeon).", "HSE06 single point in VASP, 4 runs (164 atoms): 1,487 to 2,239 s each on 16 vCPUs (AMD EPYC)."]}